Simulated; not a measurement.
{"formula": "La2NiPdO6", "space_group": "C2/m", "property": "magnetic ground state among collinear orders", "method": {"name": "r²SCAN+U (U = 2.4 eV on Ni)", "program": "dft", "known_error": "On oxides and halides with a U in our tests, it told rightly whether a magnet has a net moment or is an antiferromagnet in 158 of 184, missed measured ordered moments by 0.3 μB on average, and gave an order to 10 of 11 that really have none. Its competing phases and elements may have used any of our builds. Put on one zero, their energies agreed within 0.13 meV per atom in nine of ten, but about one magnetic run in fifty ended in another state."}, "notes": ["The moments are spins alone, and a site's is that within a sphere whose radius is about 0.4 of its atom's shortest bond.", "In our tests on oxides of divalent Mn or Ni, the gap in r²SCAN with a U was mostly too narrow, by up to 1.8 eV."], "caution": "Some of these results are doubtful; see the notes after them.", "structure": {"cell": {"a": 9.669, "b": 5.509, "c": 5.645, "beta": 125.57}, "sites": [["La", "4i", 0.2501, 0, 0.741], ["Ni", "2a", 0, 0, 0], ["Pd", "2d", 0, 0.5, 0.5], ["O", "4i", 0.2521, 0, 0.1645], ["O", "8j", 0.0509, 0.2505, 0.3028]], "relaxed_in": "r²SCAN+U (U = 2.4 eV on Ni)", "starting_structure": "a calculated one from the Alexandria database"}, "values": {"magnetic_order": "antiferromagnetic", "kind_of_order_is_decided_in_this_method": true, "net_moment_μB_per_formula_unit": 0.0, "site_moments_μB": {"Ni": [1.61, -1.61]}, "list_of_orders": [{"order": "the ground state's order (spins opposed in none of the Ni–Ni pairs at 5.51 Å, all at 5.56 Å, none at 5.58 Å and all at 5.65 Å)", "energy_meV_per_magnetic_atom": -27}, {"order": "spins opposed in none of the Ni–Ni pairs at 5.51 Å, none at 5.56 Å, all at 5.58 Å and all at 5.65 Å", "energy_meV_per_magnetic_atom": -26}, {"order": "spins opposed in all of the Ni–Ni pairs at 5.51 Å, half at 5.56 Å, half at 5.58 Å and none at 5.65 Å", "energy_meV_per_magnetic_atom": -23}, {"order": "spins opposed in all of the Ni–Ni pairs at 5.51 Å, half at 5.56 Å, half at 5.58 Å and all at 5.65 Å", "energy_meV_per_magnetic_atom": -3.7}, {"order": "parallel spins", "energy_meV_per_magnetic_atom": 0}]}, "ground_state": {"method": "r²SCAN+U", "program": "dft", "energy_above_hull_meV_per_atom": 9}, "notes_on_the_results": {"notes": ["By their coarse meshes of k-points, the list's energies can be several meV off.", "In a separate calculation of its elastic constants at 0 K, a strain lowered the structure's energy, so it came out mechanically unstable. These values are for it undistorted.", "The crystal lies 9 meV per atom above another structure of this formula, one from Alexandria in space group P2_1/c.", "Spins are parallel out to 5.51 Å, and opposed in half of the Ni–Ni pairs at 5.57 Å and in all at 5.65 Å.", "This is the lowest state found from seven collinear starts. The list's distances and energies, per Ni, are from rougher runs with fewer k-points, on the structure relaxed from parallel spins. With the two compared states relaxed and with the full k-points, this state lies 28 meV per Ni below parallel spins. The list leaves out further states, from −3.1 up."]}}